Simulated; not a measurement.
{"formula": "C14H22Cl4N4", "space_group": "P-1", "property": "orbital make-up of the electronic states", "method": {"name": "r²SCAN+rVV10, with Löwdin's projections of the states", "program": "our DFT code", "known_error": "In our tests on 61 crystals, our DFT code and VASP agreed within 0.05 eV on a centre and 1 point on a share nine times in ten, but another choice of orbitals often changes a share by 10 to 60% of itself, and typically moves a centre by 0.1 eV, or by 0.3 for an early metal's d and 0.7 for a metal's p."}, "notes": ["Our DFT code projects the states on free atoms' orbitals, made orthogonal by Löwdin's method, and our own script averages over energy, so counts and shares are approximate.", "A shell's centre is the mean energy of the middle 80% of its filled states, over all its element's atoms, and its marks are the means around their 10% and 90% points. Its count includes its share of the bonds, so a formally empty shell has one too.", "Energies are from the valence-band top, and states are counted down to −12 eV. A shell may have gaps between its marks, so its centre is a mean and needn't be a level. Weight in a distant band can pull a mark far out, and the centre too.", "The shares of the highest filled and the lowest empty state are means over any states that are degenerate with them. Those within 0.3 eV can differ, since a flatter band nearby can outweigh that state.", "The rest of the states lies in shells that aren't named, such as most elements' outer s, or in no orbital, as between the atoms.", "The remaining notes are on the crystal's structure and ground state.", "In a crystal of molecules, the gap in r²SCAN+rVV10 was typically 35 to 45% narrower than by G₀W₀ in our tests."], "caution": "Some of these results are doubtful; see the notes after them.", "values": {"filled_shells": {"C 2p": {"electrons_per_atom": 2.8, "centre_eV": -5.14, "lower_mark_eV": -9.5, "upper_mark_eV": -1.8}, "H 1s": {"electrons_per_atom": 0.6, "centre_eV": -5.79, "lower_mark_eV": -10.1, "upper_mark_eV": -3.3}, "N 2p": {"electrons_per_atom": 3.4, "centre_eV": -6.76, "lower_mark_eV": -10.2, "upper_mark_eV": -2.6}, "Cl 3p": {"electrons_per_atom": 5.7, "centre_eV": -0.42, "lower_mark_eV": -1.1, "upper_mark_eV": -0.1}}, "shares_within_0.3_eV_of_the_valence_band_top_percent": {"Cl 3p": 91, "C 2p": 5, "N 2p": 2, "H 1s": 1, "the rest": 1}, "shares_within_0.3_eV_of_the_conduction_band_bottom_percent": {"C 2p": 72, "N 2p": 22, "Cl 3p": 1, "H 1s": 1, "the rest": 5}, "shares_of_the_highest_filled_state_percent": {"Cl 3p": 89, "C 2p": 6, "N 2p": 3, "H 1s": 1, "the rest": 1}, "shares_of_the_lowest_empty_state_percent": {"C 2p": 72, "N 2p": 22, "Cl 3p": 1, "H 1s": 1, "the rest": 5}}, "structure": {"cell": {"a": 5.211, "b": 8.979, "c": 10.587, "alpha": 64.58, "beta": 79.96, "gamma": 85.9}, "sites": [["C", "2i", 0.015, 0.2693, 0.2165], ["C", "2i", 0.0251, 0.5259, 0.4205], ["C", "2i", 0.0715, 0.4151, 0.2409], ["C", "2i", 0.0911, 0.991, 0.2409], ["C", "2i", 0.0991, 0.9889, 0.8412], ["C", "2i", 0.1472, 0.1197, 0.2712], ["C", "2i", 0.1704, 0.7167, 0.8665], ["H", "2i", 0.0503, 0.4805, 0.8136], ["H", "2i", 0.1245, 0.3886, 0.6307], ["H", "2i", 0.1695, 0.6794, 0.5622], ["H", "2i", 0.1594, 0.2963, 0.4451], ["H", "2i", 0.1618, 0.0845, 0.8663], ["H", "2i", 0.1983, 0.8766, 0.2795], ["H", "2i", 0.2184, 0.5814, 0.3728], ["H", "2i", 0.2811, 0.6049, 0.9138], ["H", "2i", 0.2759, 0.4531, 0.2046], ["H", "2i", 0.2945, 0.1027, 0.3375], ["H", "2i", 0.3588, 0.822, 0.961], ["N", "2i", 0.0152, 0.3773, 0.3944], ["N", "2i", 0.2218, 0.8441, 0.8923], ["Cl", "2i", 0.4201, 0.2903, 0.8903], ["Cl", "2i", 0.4887, 0.2063, 0.5188]], "relaxed_in": "r²SCAN+rVV10", "starting_structure": "a measured one from the Crystallography Open Database"}, "ground_state": {"method": "r²SCAN+rVV10", "program": "our DFT code", "energy_above_hull_meV_per_atom": 185, "magnetic_order": "none"}, "notes_on_the_results": {"notes": ["What a shell has below the lowest energy that is counted, as in the 2s bands of N, O and F, is left out, so its count can be short. That limit may run through a band here, so the marks and centres of H 1s and N 2p may depend on it.", "The remaining notes are on the crystal's structure and ground state.", "Its volume ends 5% smaller than in the measured structure from which it began. The calculation leaves out thermal and zero-point expansion."]}, "run_times": {"this_property": ["Our DFT code, r²SCAN+rVV10 single point with density of states (44 atoms, 45 k-points, 462-point k-mesh for the density of states): 77 s on 16 vCPUs (AMD EPYC)."]}}